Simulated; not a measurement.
{"formula": "Na3LiNp2Se6", "space_group": "C2/m", "property": "magnetic ordering temperature, exchange couplings and magnons", "method": {"name": "r²SCAN linear response, with a classical Monte Carlo", "program": "The DFT code and UppASD 6.0.2", "known_error": "Our tests had too few crystals with such spins to give its error."}, "notes": ["These values belong to the calculated collinear order, which may well not be the real one, and another order would have others.", "The spins are turned slightly, with all the electrons free to relax, and the energy is mapped on E = −Σ J e·e over pairs of unit vectors, so a positive J favours parallel spins.", "The response is on a k-mesh of 32 points, with 252 empty bands and a smearing of 0.05 eV.", "The Curie–Weiss temperature is much rougher than an ordering temperature, and can have the wrong sign where couplings compete.", "With the same couplings, quantum spins S would have mean-field and Curie–Weiss temperatures (S + 1)/S times as large as these classical ones.", "The remaining notes are on the crystal's structure and ground state.", "A partly filled 5f shell has several states in r²SCAN, and a calculation can end in one that is up to 0.1 eV per atom above the lowest, with another gap and another ranking of the magnetic orders.", "The ground state's moments on neptunium are the spins alone, without the orbital moments that spin–orbit coupling brings. The real moments on neptunium, and their order, may be quite different, or they may vanish.", "r²SCAN puts the filled 5f levels of neptunium too high and the empty ones too low, so the real gap may be much wider than r²SCAN's.", "With spin–orbit coupling a gap in r²SCAN+rVV10 is usually too narrow, so it needn't be nearer the real one than the gap without.", "r²SCAN+rVV10 can choose the wrong magnetic order, or give one to a crystal that really has none."], "caution": "Some of these results are doubtful; see the notes after them.", "structure": {"cell": {"a": 7.13, "b": 12.342, "c": 7.208, "beta": 109.22}, "sites": [["Na", "2a", 0, 0, 0], ["Na", "4g", 0, 0.337, 0], ["Li", "2d", 0, 0.5, 0.5], ["Np", "4h", 0, 0.167, 0.5], ["Se", "4i", 0.2359, 0, 0.7309], ["Se", "8j", 0.2476, 0.3294, 0.7306]], "relaxed_in": "r²SCAN+rVV10", "starting_structure": "a calculated one from the Alexandria database"}, "values": {"neel_temperature_K": null}, "ground_state": {"method": "r²SCAN+rVV10", "program": "dft", "energy_above_hull_meV_per_atom": 0, "magnetic_order": "antiferromagnetic"}, "notes_on_the_results": {"notes": ["Because of the f moments of Np, none of the figures below is given as a value.", "In this calculation it is an insulator. Its spins are Np 3.00 μB, with what they induce around them. Spin–orbit coupling is left out, and the functional describes the f moments of Np badly, so what follows may be far from the truth.", "The chief couplings in meV, each with the first atom's number of such neighbours and how their spins lie: Np–Np +3.00 (3 at 4.12 Å, 67% opposed), +0.15 (6 at 7.13 Å, 67% opposed), −0.09 (4 at 8.30 Å, opposed).", "All of one atom's couplings add up to: Np −3.02 meV. In such a sum each counts as positive where it favours this order. The model fades them out between 7 and 14 Å, and each sum is of the faded ones, though the chief couplings are given whole. In the model, parallel spins lie 6.3 meV per spin below this order, with the structure held.", "Cooled in UppASD, the model ends in another collinear order, 6.5 meV per spin below this order. In that state the Np–Np pairs at 4.12 Å that are opposed in this order have a mean cosine of +1.00, and the Np–Np pairs at 7.13 Å that are opposed in this order have a mean cosine of +1.00.", "In a classical Monte Carlo (UppASD) the cooled state orders at 21 K, against 39 K in mean field. That state isn't the collinear order that was calculated. Couplings from small turns may not hold so far from the calculated order, so they suggest only that turning some spins would lower it. The Curie–Weiss temperature is +37 K for these classical spins.", "In our tests this response put near neighbours' couplings up to about 4 meV too far in favour of the order that it started from. With couplings as weak as these, that can decide whether the order is stable, and raise its temperature and its magnons' energies and speeds.", "The remaining notes are on the crystal's structure and ground state.", "The ground state's band edges weren't searched for again with spin–orbit coupling, so its gap with that may be too wide."]}, "run_times": {"this_property": ["r²SCAN single point (24 atoms, 32 k-points, spin-polarised, light settings): 85 s on 16 vCPUs (AMD EPYC).", "r²SCAN single point with exchange couplings (24 atoms, 32 k-points, spin-polarised): 12 min on 32 vCPUs (Intel Xeon).", "UppASD, classical Heisenberg Monte Carlo temperature scan with the model's ground state (4 spins and 136 couplings per cell, supercells of some thousands of spins): 32 s on 16 vCPUs (Intel Xeon).", "Together these used 7.1 vCPU-hours."]}}